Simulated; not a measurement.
{"formula": "MgZnPdF6", "space_group": "P-31c", "property": "altermagnetism and spin splitting", "method": {"name": "r²SCAN", "program": "dft", "known_error": "Its classing of a given order agreed with a second analysis for all 137 antiferromagnets in our tests, and r²SCAN overstated the largest splitting by 40% in the one metal that we set against photoemission (Yang et al., arXiv:2405.12575)."}, "notes": ["These values belong to the calculated collinear order, which may well not be the real one, and another order would have others.", "In the calculated order, spins are opposed in all of the Pd–Pd pairs at 4.58 Å and in none at 5.22 Å. The real crystal's pattern can be another.", "A mean splitting is over a k-mesh with points where symmetry allows no splitting, which in our tests made it typically 5% too low, and can hide most of a small one.", "The remaining notes are on the crystal's structure and ground state.", "r²SCAN can choose the wrong magnetic order, or give one to a crystal that really has none."], "caution": "The crystal's structure or ground state is in some doubt; see the notes after the results.", "structure": {"cell": {"a": 5.219, "c": 9.154}, "sites": [["Mg", "2c", "1/3", "2/3", 0.25], ["Zn", "2d", "2/3", "1/3", 0.25], ["Pd", "2b", 0, 0, 0], ["F", "12i", 0.0061, 0.3524, 0.1341]], "relaxed_in": "r²SCAN", "starting_structure": "a calculated one from the Alexandria database"}, "values": {"is_altermagnet": true, "largest_spin_moment_within_a_sphere_μB": 1.46, "wave_type": "g", "mean_splitting_in_the_top_1_eV_of_filled_states_eV": 0.005, "mean_splitting_in_the_bottom_1_eV_of_empty_states_eV": 0.004, "largest_splitting_in_those_filled_states_eV": 0.045, "is_clearly_below_other_sorts_of_order": null, "best_other_order_less_best_altermagnet_meV_per_magnetic_atom": 2.0}, "ground_state": {"method": "r²SCAN", "program": "dft", "energy_above_hull_meV_per_atom": 30, "magnetic_order": "antiferromagnetic"}, "notes_on_the_results": {"notes": ["It is an altermagnet, of g-wave type. No translation or inversion takes one spin's atoms to the other's, but a twofold rotation does. So the two spins' bands are split, with a sign that changes across four surfaces through Γ. Of the orders that were searched, the best that isn't an altermagnet lies 2 meV per Pd higher. That compares the best order of each sort on the structure and k-points of the search's rougher runs, and so leaves out what each gains by relaxing. An order that alternates from cell to cell is no altermagnet. For each of the 3 distinct ways to double the cell, the one that is most like this order was also run, with no atom moved from this order's own relaxed structure. The lowest of those, which alternates across the (101) planes, lies 3.1 meV per Pd higher. The energy that is given for the best other order counts the lowest of the doubled cells too.", "The splittings leave out spin–orbit coupling, and are between each band and the same band of the other spin at its k-point. The largest splitting found in the top 1 eV of the filled states is 0.045 eV, between −0.35 and −0.31 eV from the valence top, at a point near k = (0.37, 0, 0.2). Bands are paired in order of energy, which understates a splitting where they cross. Here k is in the reciprocal axes of the conventional cell.", "The remaining notes are on the crystal's structure and ground state.", "Without a U, the gap in r²SCAN of a compound with moments on an open d shell can be several times too narrow."]}, "run_times": {"this_property": ["r²SCAN single point, 4 runs (spin-polarised): from 10 s (18 atoms, 144 k-points) to 59 s (36 atoms, 72 k-points) on 16 vCPUs (AMD EPYC), summing to 2.0 min."]}}